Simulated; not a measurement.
{"formula": "Ca2Ir4AlGe3", "space_group": "P-4m2", "property": "Bader charges", "method": {"name": "r²SCAN, with Bader's analysis of the density", "program": "our DFT code", "known_error": "In our tests on over 100 crystals, our DFT code's and VASP's mean charges of an element differed by 0.01 e in the median, and by about 0.3 e at most, in perchlorates, where our DFT code's match a calculation with all the electrons."}, "notes": ["Sites are numbered by element in the order of the structure's list, and are given only where an element's atoms differ by 0.05 e or more.", "A Bader charge is not an oxidation state: in a salt it's usually smaller, and in an alloy it also counts how the atoms share the space.", "Our own script averages the atoms' charges, and gives any maximum of the density on a bond between two like atoms of a non-metal or metalloid to those atoms.", "Electrons between the atoms, as in an electride, count as an atom's unless the density has a maximum there.", "The values leave out spin–orbit coupling."], "structure": {"cell": {"a": 4.144, "c": 10.407}, "sites": [["Ca", "2g", 0, 0.5, 0.2454], ["Ir", "1a", 0, 0, 0], ["Ir", "1b", 0.5, 0.5, 0], ["Ir", "2g", 0, 0.5, 0.6337], ["Al", "1c", 0.5, 0.5, 0.5], ["Ge", "1d", 0, 0, 0.5], ["Ge", "2g", 0, 0.5, 0.8716]], "relaxed_in": "r²SCAN", "starting_structure": "a calculated one from the Alexandria database"}, "values": {"mean_charges_e": {"Ca": 1.44, "Ir": -1.44, "Al": 1.99, "Ge": 0.3}, "charges_of_unlike_sites_e": {"Ir1": -0.85, "Ir2": -0.85, "Ir3": -2.03}, "mean_basin_volumes_Å3": {"Ca": 13.0, "Ir": 25.1, "Al": 6.4, "Ge": 15.3}}, "ground_state": {"method": "r²SCAN", "program": "our DFT code", "energy_above_hull_meV_per_atom": 37, "magnetic_order": "none"}, "run_times": {"this_property": ["Our DFT code, r²SCAN single point with Bader charges (10 atoms, 486 k-points): 69 s on 4 vCPUs (Intel Xeon)."]}}